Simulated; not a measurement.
{"formula": "Ac4Ti4O11", "space_group": "Pm", "property": "magnetic ground state among collinear orders", "method": {"name": "r²SCAN+U (U = 1.4 eV on Ti)", "program": "dft", "known_error": "On oxides and halides with a U in our tests, it told rightly whether a magnet has a net moment or is an antiferromagnet in 158 of 184, missed measured ordered moments by 0.3 μB on average, and gave an order to 10 of 11 that really have none."}, "notes": ["The moments are spins alone, and a site's is that within a sphere whose radius is about 0.4 of its atom's shortest bond.", "A label such as Ti1 counts that element's sites, in the structure's order.", "The values with spin–orbit coupling rest on a further run, with no atom moved and the spins started along c. All the others leave it out.", "A U can give moments to a compound with one d electron that really has none, as it does the metal SrVO₃, and VO₂, whose ions really pair."], "caution": "Some of these results are doubtful; see the notes after them.", "structure": {"cell": {"a": 5.673, "b": 8.106, "c": 5.705, "beta": 90.64}, "sites": [["Ac", "1a", 0, 0, 0], ["Ac", "1a", 0.5005, 0, 0.5025], ["Ac", "1b", 0.0529, 0.5, 0.0056], ["Ac", "1b", 0.5446, 0.5, 0.4951], ["Ti", "2c", 0.0252, 0.2553, 0.4996], ["Ti", "2c", 0.5265, 0.2508, 0.9994], ["O", "1a", 0.0255, 0, 0.4419], ["O", "1a", 0.5318, 0, 0.0559], ["O", "1b", 0.5241, 0.5, 0.942], ["O", "2c", 0.2392, 0.2262, 0.7715], ["O", "2c", 0.3114, 0.2711, 0.2717], ["O", "2c", 0.7407, 0.2238, 0.7257], ["O", "2c", 0.8111, 0.2823, 0.2276]], "relaxed_in": "r²SCAN+U (U = 1.4 eV on Ti)", "starting_structure": "a calculated one from the Open Quantum Materials Database"}, "values": {"magnetic_order": "antiferromagnetic", "kind_of_order_is_decided_in_this_method": true, "net_moment_μB_per_formula_unit": 0.0, "site_moments_μB": {"Ti1": [0.67, -0.67], "Ti2": [0.65, -0.65]}, "with_spin_orbit": {"sizes_of_spin_moments_μB": {"Ti": 0.66}}, "without_it_on_the_same_k_points": {"sizes_of_spin_moments_μB": {"Ti": 0.66}}, "list_of_orders": [{"order": "the ground state's order (spins opposed in all of the Ti1–Ti1 pairs at 3.93 Å, none of the Ti1–Ti2 pairs at 4.00 Å, all of the Ti2–Ti2 pairs at 4.01 Å, all at 4.04 Å, none of the Ti1–Ti2 pairs at 4.06 Å and all of the Ti1–Ti1 pairs at 4.12 Å)", "energy_meV_per_magnetic_atom": -13.0}, {"order": "spins opposed in all of the Ti1–Ti1 pairs at 3.93 Å, half of the Ti1–Ti2 pairs at 4.00 Å, all of the Ti2–Ti2 pairs at 4.01 Å, all at 4.04 Å, none of the Ti1–Ti2 pairs at 4.06 Å and all of the Ti1–Ti1 pairs at 4.12 Å", "energy_meV_per_magnetic_atom": -7.5}, {"order": "spins opposed in all of the Ti1–Ti1 pairs at 3.93 Å, all of the Ti1–Ti2 pairs at 4.00 Å, all of the Ti2–Ti2 pairs at 4.01 Å, all at 4.04 Å, none of the Ti1–Ti2 pairs at 4.06 Å and all of the Ti1–Ti1 pairs at 4.12 Å", "energy_meV_per_magnetic_atom": -7.2}, {"order": "parallel spins", "energy_meV_per_magnetic_atom": 0}, {"order": "spins opposed in all of the Ti1–Ti1 pairs at 3.93 Å, all of the Ti1–Ti2 pairs at 4.00 Å, all of the Ti2–Ti2 pairs at 4.01 Å, all at 4.04 Å, all of the Ti1–Ti2 pairs at 4.06 Å and all of the Ti1–Ti1 pairs at 4.12 Å", "energy_meV_per_magnetic_atom": 1.1}]}, "ground_state": {"method": "r²SCAN+U", "program": "dft", "energy_above_hull_meV_per_atom": 39}, "notes_on_the_results": {"notes": ["By their coarse meshes of k-points, the list's energies can be several meV off.", "The lowest calculated mixture of competing phases rests on the fitted energy of Ti, with which that metal's compounds are usually off by 0.1 eV for each of its atoms, and seldom by over 0.3. Alloys and other metal-rich compounds of Ti are left out in r²SCAN+U, and one of them might lower the mixture.", "Spins are opposed in all of the Ti1–Ti1 pairs at 3.97 Å and in none of the Ti1–Ti2 pairs at 4.00 Å. The spins form alternating (010) layers, 4.1 Å apart. The pairs that O bridges at over 140° are Ti–O–Ti at 4.00 Å (161 to 162°), all parallel; Ti–O–Ti at 4.05 Å (161 to 165°), 1/3 opposed; and Ti–O–Ti at 4.14 Å (162°), all opposed.", "This is the lowest state found from 35 collinear starts. The list's distances and energies, per Ti, are from rougher runs with fewer k-points, on the structure relaxed from parallel spins. With the two compared states relaxed and with the full k-points, this state lies 14.4 meV per Ti below parallel spins. The list leaves out further states, from −7.0 up.", "The electrons with a U may settle in several states, and this is the lowest that a search found in this cell. A run that starts from free atoms' orbitals, with high parallel spins, ends instead in another metallic state. Before DFT's relaxation, which may have begun from a structure that a learned potential had relaxed, that lies 2 meV per atom above the lowest state that a search of the orbitals finds."]}}